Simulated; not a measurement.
{"formula": "Ba4Nb2TeO12", "space_group": "R3m", "property": "point defect", "of": {"defect": "Ba vacancy", "site": ["Ba", "3a", 0, 0, 0.1478]}, "method": {"name": "r²SCAN supercell at one k-point, searched from several starting structures in PBEsol, corrected for its size, and set against HSE06's band edges", "program": "VASP 6.6.1, with our DFT code for the band edges and the permittivity, and pydefect 0.10.1 for the correction", "known_error": "This sort of defect wasn't checked systematically, but donors' levels deeper than 0.1 eV were 0.4 eV from measured ones on average, and anion vacancies' 0.6 eV, and localised holes were up to 0.8 eV too deep; formation energies were 0.5 eV off for Schottky and Frenkel pairs, nearly all in halides, and a like calculation of neutral oxygen vacancies was 0.8 eV off."}, "notes": ["At a charge of 0 or above, the vacancy's holes can bond the anions around it in many ways. So further starting structures brought those anions together, or moved one towards the empty site. The most promising new structures, if any, were also relaxed in r²SCAN, and count where it finds them clearly lower. A still lower one isn't ruled out.", "Each charge's spin was chosen at a k-point that splits degenerate levels, and in PBEsol unless another came close there, so a higher one may be the true one. Only the nearest neighbours are listed, so longer bonds may be left out. In such a compound of Nb, HSE06's gap may be too wide as well as too narrow, and the levels' depths err with it. The edges' error also passes into the formation energies of charged states, and of those with a shallow or localised carrier.", "The remaining notes are on the crystal's structure and ground state.", "In a wide-gap oxide of Ti, V, Nb, Ta, Mo or W, the gap in r²SCAN is typically 0 to 15% below the measured edge of absorption, by our tests."], "caution": "Some of these results are doubtful; see the notes after them.", "values": {"host_band_gap_eV": 4.43, "stable_charges": null, "transition_levels": [{"charges": "+2/+1", "above_valence_band_eV": 1.03, "below_conduction_band_eV": 3.4}, {"charges": "+1/0", "above_valence_band_eV": null, "below_conduction_band_eV": null}, {"charges": "0/-1", "above_valence_band_eV": null, "below_conduction_band_eV": null}, {"charges": "-1/-2", "above_valence_band_eV": 1.04, "below_conduction_band_eV": 3.39, "kind": "hole localised at the defect"}], "formation_energy_with_fermi_level_at_valence_band_top_eV": {"+2": 1.81, "+1": 2.83, "0": null, "-1": 4.89, "-2": 5.93}, "formation_energy_with_fermi_level_in_mid_gap_eV": 1.5, "growth_for_these_energies": {"favours_the_defect": "most", "chemical_potentials_from_elements_at_0_K_eV": {"Ba": -5.57}, "in_equilibrium_with": ["O₂ gas at 1000 K and 1 bar", "solid Ba₅Nb₄O₁₅ from the Materials Project", "solid Ba₃Te₂O₉ from the Materials Project", "solid Ba₂Nb₂TeO₁₀ from the Materials Project"]}, "opposite_growth": {"chemical_potentials_from_elements_at_0_K_eV": {"Ba": -5.26}, "in_equilibrium_with": ["solid Ba₃Te₂O₉ from the Materials Project", "solid Ba₃TeO₆ (structure by analogy)", "solid BaTeO₃ from the Materials Project"], "adds_to_formation_energy_eV": 0.31}, "unpaired_electrons": {"+2": 2, "+1": 1, "0": 0, "-1": 1, "-2": 0}}, "structure": {"cell": {"a": 5.793, "c": 28.393}, "sites": [["Ba", "3a", 0, 0, 0], ["Ba", "3a", 0, 0, 0.1478], ["Ba", "3a", 0, 0, 0.4228], ["Ba", "3a", 0, 0, 0.576], ["Nb", "3a", 0, 0, 0.2854], ["Nb", "3a", 0, 0, 0.8642], ["Te", "3a", 0, 0, 0.7063], ["O", "9b", 0.161, 0.839, 0.7402], ["O", "9b", 0.1695, 0.8305, 0.5023], ["O", "9b", 0.1711, 0.8289, 0.9172], ["O", "9b", 0.1721, 0.8279, 0.3299]], "relaxed_in": "r²SCAN", "starting_structure": "a guess, made by putting other elements into another crystal's structure, and relaxing or resizing it with learned potentials"}, "ground_state": {"method": "r²SCAN", "program": "our DFT code", "energy_above_hull_meV_per_atom": 1, "magnetic_order": "none"}, "notes_on_the_results": {"notes": ["Charges from +2 to −2 were calculated, in a supercell of 57 atoms whose images lie 10.0 Å apart. There, at one mean-value k-point, away from Γ, VASP relaxed 36 defect structures with PBEsol, and then, with r²SCAN, the best at each charge that the defect held. A relaxation stops, often at its first step in the second functional, once it is predicted to gain under 4 meV more in the first or 8 meV in the second, and that gain is counted. One that runs out of steps may have up to 50 meV left. The size correction (after Kumagai and Oba) uses a static permittivity of 17 to 35 by axis. Of three sites it is on the one that is lowest at a charge of −2, by 0.18 and 0.71 eV in PBEsol. Its other charges were started only there, and on another site its levels may differ. Of the four sites that Ba has, only three were calculated.", "Aligned by the mean electrostatic potential, HSE06's valence-band top lies 0.80 eV below r²SCAN's, and its conduction-band bottom 0.33 eV above r²SCAN's, whose gap is 3.31 eV with the supercell's settings. These values leave out spin–orbit coupling, which narrows the ground state's gap by 0.02 eV. Unless it is said below, a deep level stays put while those edges move, so its depth changes by that edge's shift.", "At the level (−1/−2) the hole is localised on a pair of O that were 2.79 Å apart. Its energy is taken from the orbital that it empties, in the distorted cell with that orbital filled, since r²SCAN would spread it out, and moves with the valence-band top from r²SCAN to HSE06.", "At a charge of −2, its 9 nearest O (at first 2.73 to 2.96 Å away) move about 0.1 Å outwards. At a charge of +1, with one unpaired electron and 89% of the atoms' spin on two O, one O atom nearby moves 1.0 Å towards the site, and then has 1 O at 1.36 Å, while one other O atom moves 0.9 Å towards the site. At a charge of +2, with two unpaired electrons and 91% of the atoms' spin on two O, one O atom nearby moves 1.4 Å towards the site, and then has 1 O at 1.23 Å, while one other O atom moves 1.2 Å towards the site. At a charge of −1 the defect has the localised hole. It is shared by two O, which close from 2.79 to 2.53 Å and hold 61% and 26% of its orbital.", "These energies put the crystal 1 meV per atom above its competing phases of other formulas, which is within the functional's error, so it is taken as level with them, which narrows the chemical potentials' range or fixes them.", "The following capture's numbers are only for information, and aren't settled, since the energy of one of its two charges isn't. At a charge of +1 the defect can capture an electron from the conduction-band bottom, which frees 3.09 eV. The atoms then move, by 3.3 amu^½ Å in mass-weighted distance, and give 1.36 eV to phonons, so the emission peaks at 1.73 eV. Of that relaxation, 0.36 eV is the correction for the cell's size, mostly for the ions' polarisation beyond it. The motion and its forces are only those within the cell. By the forces that set off that motion, the phonons' mean energy is 78 meV, and so the Huang–Rhys factor is 18. That makes the band 0.77 eV wide at half its height in the cold, and 0.80 eV at 300 K. The two states' parabolas cross 0.55 eV up, which is the classical barrier to capture without light. Any error in HSE06's gap passes into these energies. This capture is at the level (+1/0), 1.34 eV above the valence-band top and 3.09 eV below the conduction-band bottom. That isn't among the levels above, since the state at a charge of 0 misses being stable by 0.31 eV where it comes nearest. In that state, its 9 nearest O (at first 2.73 to 2.96 Å away) move by up to 0.2 Å outwards and 0.7 Å inwards, and two O have formed a bond of 1.50 Å.", "The closed shell at a charge of 0 came out unstable beside a stable open one, from whose structure it wasn't started. So a lower form or spin of it may have been missed, and its energy and levels aren't settled. By this method a hole also traps itself in the perfect crystal, by 0.74 eV, so no more than the rest of its depth binds it to the defect.", "These numbers aren't settled, and are only for information. The charges that came out stable are +2, +1, −1 and −2. With the Fermi level at the valence-band top, the formation energy came out at 4.17 eV at a charge of 0. Counted from the valence-band top, the runs put the level (+1/−1) at 1.03 eV.", "O₂ is taken as no richer than at 1000 K and 1 bar, and all else is at 0 K. With the Fermi level less than 1.47 eV below the conduction-band bottom its energy is below zero, so it would form until it had pushed the Fermi level back."]}, "run_times": {"this_property": ["Our DFT code, r²SCAN single point (19 atoms, 32 k-points): 12 s on 4 vCPUs (AMD EPYC).", "Our DFT code, HSE06 single point with band energies (19 atoms, 25 k-points, bands at 3 k-points): 44 s on 16 vCPUs (AMD EPYC).", "Our DFT code, r²SCAN single point with band energies (19 atoms, 64 k-points, bands at 4 k-points): 14 s on 4 vCPUs (AMD EPYC).", "Our DFT code, r²SCAN DFPT Γ-point phonons, permittivity and Born charges with their ground state (19 atoms, 32 k-points, further k-points of its own for the field's response): 43 s on 16 vCPUs (AMD EPYC).", "pydefect, finite-size charge corrections, 43 runs: 2 to 3 s each on 4 vCPUs, summing to 96 s.", "Its runs, timed or not, include those on the perfect crystal, and any on an element, but not those behind its hull of competing phases."]}}